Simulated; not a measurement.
{"material": "amorphous SiO₂/largely crystalline HfO₂ with an oxide layer of 75% P and 25% Ta", "family": "dipole layers between amorphous silica and largely crystalline hafnia", "design": {"dopant": "Ta", "codopant": "P", "share": 75}, "added_cations_1e14_per_cm2": {"P": 5.44, "Ta": 1.81}, "method": "Learned potentials made this structure. NEP89 quenched the two films, and PET-MAD relaxed them, and then, with every mass set to 25 u, melted the middle of the stack at 5000 K, held it at 3200 K for 4.5 ps, cooled it to 1400 K in 9 ps and then to 100 K, and relaxed it. r²SCAN at 500 eV (PAW, Γ point, dipole correction) then relaxed it for up to 12 steps, towards 0.12 eV/Å. Atoms tagged 0 stayed where the potentials put them, and those tagged 2 moved as one body. The undoped stacks' and crystalline oxides' values were calculated beforehand in the DFT code, with the same PAW files. A threshold shift is the vacuum step of a blank, which is the same stack with a layer of HfO₂, less this stack's. In trials with P alone, no chain of bonds joined the silica to the hafnia in 3 of 16 cells. The shift of such a cell is that of two separate faces with the oxide between them, and not of a bonded gate stack.", "check_against_measurements": "This method missed its check: for six elements, differences between mean shifts were 0.32 V off, where 0.25 was allowed and predicting no change gives 0.44. That supports a large change's direction, and not its size. The other quantities are unchecked.", "limits": "There is no silicon channel, gate metal or fixed charge, and the layer was put at the interface by hand. The potentials have no explicit long-range electrostatics. PET-MAD's energies favour large dipoles more than r²SCAN's do, so it probably exaggerates differences between layers. The slab's free faces can set its gap. The melt's height is fixed by an assumed volume for each oxide, which the added thickness mostly repeats.", "note": "This is one small glass. Its step scatters from glass to glass by 0.6 to 1.2 V, depending on the layer, so only the mean of many is a prediction. A state's shares are as the DFT code divides it among the atoms, and another division would give other shares.", "zero_of_the_shifts": "The blank only adds HfO₂ to HfO₂, which should shift nothing, yet its vacuum step lies 0.26 ± 0.05 V from that of the stack with no layer, for an unknown cause. So the zero of these shifts is unsure by about that much, and those from the blank were mostly more negative than the measured ones.", "r2SCAN": {"vacuum_step_hafnia_less_silica_eV": -2.388, "slab_gap_eV": 3.813, "highest_filled_state_shares": {"Si": 0.04, "O": 0.95, "Hf": 0.0, "P": 0.0, "Ta": 0.0}, "lowest_empty_state_shares": {"Si": 0.0, "O": 0.39, "Hf": 0.6, "P": 0.0, "Ta": 0.01}, "threshold_shift_V": 0.862, "largest_force_left_eV_per_angstrom": 0.107, "dopants": {"P": {"effective_coordination_number": 3.94, "oxygen_bond_angstrom": 1.534, "share_of_its_oxygens_on_Si": 0.09, "share_of_its_oxygens_on_Hf": 0.68}, "Ta": {"effective_coordination_number": 4.77, "oxygen_bond_angstrom": 1.924, "share_of_its_oxygens_on_Si": 0.0, "share_of_its_oxygens_on_Hf": 0.7}}, "Si_O_Si_bridges": 47, "oxygens_on_one_Si": 3, "O_O_bonds": 0}, "structure_from_the_learned_potentials": {"cell_angstrom": [10.5, 10.5, 30.0], "elements": "Si Si O O Si O Si O Si Si O O O O O O Si O O Si O O Si O O O O O Si O O O O Si O O Si Si O O Si O Si Si O O Si Si O O O O O O Si O O O O O O O Si O O Si O Si Si O O Si O O O Hf Hf O Hf Hf O Hf Hf O O O O O O Hf O O O O O O O O O Hf Hf O O O Hf Hf O O O Hf O O O O Hf O Hf O O Hf Hf O Hf Hf Hf Hf O O O O O Hf O Hf O O O O O Hf O O O Hf O O O P O P O Ta O O O O O O P P O O O Ta O P P O O O O O", "tags": "1010111100011110001000011011000000011001111000111010100111000110000100011122122211121221221112212221211211121222212111221211212111222211212111221111111111111111111111111111", "positions_angstrom": [[9.675, 2.88, 11.806], [3.743, 7.962, 6.066], [10.403, 6.832, 12.905], [6.683, 7.696, 7.961], [9.294, 6.107, 11.863], [1.217, 7.852, 9.383], [6.311, 9.576, 11.91], [2.708, 5.626, 9.114], [7.82, 4.75, 7.119], [2.595, 2.684, 7.395], [5.491, 1.182, 6.232], [2.77, 0.9, 12.599], [5.279, 5.405, 12.469], [5.352, 0.148, 12.672], [6.115, 9.825, 10.293], [7.615, 5.301, 8.637], [2.109, 6.927, 8.375], [10.08, 1.79, 8.231], [6.177, 6.702, 10.367], [6.416, 6.373, 8.845], [4.412, 10.348, 8.194], [3.906, 3.559, 7.714], [4.159, 0.345, 6.658], [7.894, 9.748, 12.262], [5.822, 8.111, 12.428], [9.396, 4.462, 6.955], [4.857, 2.713, 12.434], [4.277, 1.113, 10.463], [6.806, 7.455, 6.349], [1.114, 6.364, 7.243], [6.284, 1.548, 8.728], [2.072, 2.208, 8.831], [2.573, 7.153, 5.213], [4.028, 4.717, 8.835], [5.128, 5.672, 8.182], [10.462, 3.179, 10.333], [10.095, 8.085, 9.516], [6.64, 1.864, 7.163], [7.368, 5.939, 6.093], [2.804, 4.221, 12.512], [1.226, 0.878, 12.103], [9.467, 4.52, 12.014], [9.254, 10.349, 11.602], [9.496, 8.738, 6.421], [3.752, 9.564, 5.766], [1.523, 3.654, 6.722], [4.31, 1.236, 12.074], [0.611, 2.001, 9.466], [4.432, 4.174, 10.305], [0.493, 5.216, 5.026], [7.798, 6.412, 12.402], [6.892, 3.44, 6.886], [0.642, 2.377, 12.601], [9.544, 8.254, 7.982], [1.056, 6.641, 5.651], [9.542, 6.811, 10.414], [9.616, 9.414, 10.314], [1.059, 0.804, 10.5], [3.296, 7.754, 7.63], [2.926, 1.389, 6.504], [8.011, 1.134, 6.766], [0.09, 10.312, 12.608], [4.305, 4.176, 11.936], [10.473, 7.84, 5.468], [5.292, 7.533, 5.733], [9.605, 1.288, 6.737], [10.063, 10.273, 6.356], [5.301, 0.439, 9.414], [0.107, 3.94, 6.018], [7.954, 8.522, 5.879], [10.096, 2.412, 5.629], [6.251, 6.613, 11.971], [8.296, 9.272, 21.459], [9.331, 1.494, 15.548], [1.92, 4.1, 23.157], [8.64, 0.599, 24.539], [6.569, 4.511, 16.908], [4.638, 7.604, 22.964], [3.393, 0.601, 24.549], [6.054, 2.35, 23.439], [9.536, 6.159, 15.067], [1.98, 7.852, 20.506], [3.052, 0.792, 21.232], [9.891, 4.103, 22.953], [3.686, 7.174, 19.198], [9.89, 0.602, 22.957], [4.689, 2.354, 24.915], [10.291, 3.691, 14.876], [4.639, 0.605, 22.961], [0.807, 5.851, 23.439], [1.572, 2.331, 21.364], [9.654, 3.706, 19.81], [4.216, 2.341, 21.123], [9.888, 7.602, 22.954], [1.919, 7.603, 23.159], [9.962, 0.929, 19.971], [9.937, 2.354, 24.913], [7.497, 9.352, 24.963], [7.497, 5.847, 24.968], [0.948, 8.294, 17.197], [6.054, 9.351, 23.441], [1.731, 4.288, 19.528], [0.069, 7.643, 19.212], [2.246, 2.351, 24.974], [9.481, 7.843, 20.962], [0.674, 2.33, 19.414], [6.196, 5.755, 21.309], [2.248, 9.352, 24.974], [1.899, 9.167, 18.832], [3.392, 7.601, 24.551], [7.169, 0.601, 23.147], [4.639, 4.108, 22.963], [1.919, 0.601, 23.161], [3.236, 9.244, 21.165], [0.806, 2.351, 23.442], [7.404, 2.429, 21.294], [1.716, 3.502, 14.053], [8.755, 6.038, 20.384], [9.938, 9.347, 24.913], [8.643, 7.597, 24.54], [0.052, 5.5, 19.299], [7.496, 2.348, 24.962], [8.438, 0.7, 21.096], [4.941, 7.216, 20.824], [0.805, 9.35, 23.442], [3.174, 4.072, 21.104], [7.169, 4.101, 23.149], [9.491, 5.452, 17.499], [0.387, 2.144, 17.418], [2.454, 1.074, 19.272], [7.166, 7.599, 23.155], [3.392, 4.101, 24.55], [9.938, 5.848, 24.91], [8.642, 4.098, 24.538], [0.704, 6.258, 21.209], [3.281, 6.123, 21.401], [4.689, 5.852, 24.925], [9.397, 7.888, 16.858], [2.246, 5.852, 24.97], [7.692, 4.302, 20.547], [1.655, 6.334, 17.734], [7.026, 4.211, 18.74], [4.691, 9.354, 24.92], [6.052, 5.849, 23.446], [3.478, 3.022, 14.926], [6.387, 8.039, 19.303], [3.526, 1.283, 16.794], [3.815, 2.749, 16.388], [2.867, 9.076, 16.611], [0.399, 6.607, 14.37], [7.194, 0.066, 19.519], [3.411, 5.479, 18.144], [7.455, 6.294, 16.354], [0.619, 9.103, 21.384], [4.903, 10.014, 18.871], [9.002, 1.426, 11.25], [5.305, 2.954, 16.608], [0.912, 7.82, 15.082], [6.156, 9.487, 19.698], [8.946, 6.492, 16.516], [5.708, 9.305, 21.192], [4.291, 4.57, 19.518], [2.948, 3.703, 17.222], [3.248, 10.244, 17.959], [0.361, 10.281, 16.652], [0.292, 1.222, 16.185], [9.006, 2.898, 14.8], [4.851, 5.634, 17.007], [1.433, 5.503, 14.416], [7.855, 3.522, 15.572], [8.672, 2.608, 13.34], [1.306, 1.608, 15.134]]}, "structure_after_r2SCAN": {"cell_angstrom": [10.5, 10.5, 30.0], "elements": "Si Si O O Si O Si O Si Si O O O O O O Si O O Si O O Si O O O O O Si O O O O Si O O Si Si O O Si O Si Si O O Si Si O O O O O O Si O O O O O O O Si O O Si O Si Si O O Si O O O Hf Hf O Hf Hf O Hf Hf O O O O O O Hf O O O O O O O O O Hf Hf O O O Hf Hf O O O Hf O O O O Hf O Hf O O Hf Hf O Hf Hf Hf Hf O O O O O Hf O Hf O O O O O Hf O O O Hf O O O P O P O Ta O O O O O O P P O O O Ta O P P O O O O O", "tags": "1010111100011110001000011011000000011001111000111010100111000110000100011122122211121221221112212221211211121222212111221211212111222211212111221111111111111111111111111111", "positions_angstrom": [[9.685, 2.996, 11.741], [3.743, 7.962, 6.066], [10.436, 7.085, 12.767], [6.683, 7.696, 7.961], [9.333, 6.222, 11.817], [1.226, 7.874, 9.378], [6.311, 9.622, 11.914], [2.711, 5.627, 9.123], [7.82, 4.75, 7.119], [2.595, 2.684, 7.395], [5.491, 1.182, 6.232], [2.753, 0.976, 12.602], [5.298, 5.445, 12.463], [5.338, 0.191, 12.67], [6.099, 9.845, 10.3], [7.615, 5.301, 8.637], [2.109, 6.927, 8.375], [10.08, 1.79, 8.231], [6.196, 6.726, 10.366], [6.416, 6.373, 8.845], [4.412, 10.348, 8.194], [3.906, 3.559, 7.714], [4.159, 0.345, 6.658], [7.894, 9.824, 12.246], [5.864, 8.145, 12.438], [9.396, 4.462, 6.955], [4.806, 2.766, 12.45], [4.274, 1.15, 10.462], [6.806, 7.455, 6.349], [1.114, 6.364, 7.243], [6.284, 1.548, 8.728], [2.072, 2.208, 8.831], [2.573, 7.153, 5.213], [4.028, 4.717, 8.835], [5.128, 5.672, 8.182], [10.436, 3.238, 10.257], [10.109, 8.149, 9.504], [6.64, 1.864, 7.163], [7.368, 5.939, 6.093], [2.782, 4.364, 12.328], [1.207, 0.97, 12.118], [9.668, 4.667, 11.972], [9.255, 10.432, 11.591], [9.496, 8.738, 6.421], [3.752, 9.564, 5.766], [1.523, 3.654, 6.722], [4.293, 1.28, 12.072], [0.607, 2.03, 9.45], [4.507, 4.177, 10.277], [0.493, 5.216, 5.026], [7.828, 6.416, 12.392], [6.892, 3.44, 6.886], [0.628, 2.489, 12.555], [9.544, 8.254, 7.982], [1.056, 6.641, 5.651], [9.492, 6.888, 10.354], [9.647, 9.48, 10.317], [1.044, 0.867, 10.519], [3.296, 7.754, 7.63], [2.926, 1.389, 6.504], [8.011, 1.134, 6.766], [0.066, 10.418, 12.633], [4.327, 4.232, 11.891], [10.473, 7.84, 5.468], [5.292, 7.533, 5.733], [9.605, 1.288, 6.737], [10.063, 10.273, 6.356], [5.29, 0.455, 9.415], [0.107, 3.94, 6.018], [7.954, 8.522, 5.879], [10.096, 2.412, 5.629], [6.279, 6.648, 11.963], [8.431, 9.88, 21.267], [9.31, 1.896, 15.479], [2.084, 4.701, 22.938], [8.804, 1.2, 24.32], [6.608, 4.993, 16.71], [4.803, 8.205, 22.745], [3.557, 1.202, 24.33], [6.218, 2.951, 23.22], [9.608, 6.524, 14.946], [2.107, 8.426, 20.3], [3.203, 1.36, 21.003], [10.055, 4.704, 22.734], [3.813, 7.724, 18.965], [10.054, 1.203, 22.738], [4.853, 2.955, 24.696], [10.251, 4.048, 14.684], [4.803, 1.206, 22.742], [0.971, 6.452, 23.22], [1.734, 2.91, 21.16], [9.759, 4.273, 19.626], [4.353, 2.914, 20.894], [10.052, 8.203, 22.735], [2.084, 8.204, 22.94], [10.093, 1.538, 19.856], [10.102, 2.954, 24.694], [7.662, 9.953, 24.744], [7.661, 6.448, 24.749], [1.004, 8.784, 16.987], [6.218, 9.952, 23.222], [1.853, 4.864, 19.374], [0.128, 8.204, 19.002], [2.411, 2.952, 24.755], [9.592, 8.433, 20.755], [0.799, 2.901, 19.238], [6.32, 6.357, 21.098], [2.412, 9.952, 24.754], [1.984, 9.671, 18.623], [3.556, 8.202, 24.332], [7.333, 1.202, 22.928], [4.803, 4.709, 22.744], [2.083, 1.202, 22.942], [3.397, 9.793, 20.94], [0.97, 2.952, 23.224], [7.471, 3.019, 21.104], [1.677, 3.808, 13.883], [8.875, 6.608, 20.233], [10.102, 9.948, 24.694], [8.807, 8.198, 24.321], [0.158, 6.064, 19.125], [7.66, 2.949, 24.743], [8.516, 1.298, 20.886], [5.066, 7.817, 20.599], [0.97, 9.951, 23.223], [3.326, 4.653, 20.911], [7.334, 4.702, 22.93], [9.541, 5.947, 17.376], [0.414, 2.609, 17.28], [2.548, 1.575, 19.076], [7.33, 8.2, 22.936], [3.556, 4.702, 24.331], [10.102, 6.449, 24.691], [8.806, 4.699, 24.319], [0.838, 6.855, 21.007], [3.426, 6.718, 21.195], [4.853, 6.453, 24.706], [9.459, 8.353, 16.636], [2.41, 6.452, 24.751], [7.797, 4.888, 20.33], [1.719, 6.845, 17.579], [7.107, 4.76, 18.54], [4.855, 9.954, 24.7], [6.216, 6.45, 23.227], [3.445, 3.526, 14.816], [6.536, 8.624, 19.093], [3.58, 1.766, 16.613], [3.846, 3.243, 16.253], [2.911, 9.592, 16.394], [0.466, 6.931, 14.226], [7.333, 0.657, 19.269], [3.49, 6.009, 17.962], [7.512, 6.766, 16.179], [0.759, 9.682, 21.17], [5.033, 10.566, 18.639], [8.994, 1.511, 11.258], [5.341, 3.438, 16.432], [0.999, 8.164, 14.898], [6.296, 10.077, 19.46], [9.006, 6.947, 16.352], [5.86, 9.936, 20.958], [4.427, 5.149, 19.33], [3.014, 4.164, 17.152], [3.339, 10.725, 17.755], [0.336, 10.722, 16.56], [0.282, 1.656, 16.083], [8.97, 3.252, 14.657], [4.887, 6.112, 16.773], [1.488, 5.817, 14.281], [7.846, 3.934, 15.414], [8.606, 2.859, 13.232], [1.31, 1.983, 15.031]]}, "run_times": ["melt and quench of 2 cells with the learned potential PET-MAD, 64 runs (172 atoms): 2,113 to 5,304 s each on 4 vCPUs (AMD EPYC, Intel Xeon).", "r²SCAN relaxation, 128 runs (172 atoms): 117 to 1,075 s each on 16 vCPUs (AMD EPYC, Intel Xeon).", "HSE06 single point, 4 runs (172 atoms): 440 to 732 s each on 16 vCPUs (AMD EPYC, Intel Xeon)."]}